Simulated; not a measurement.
{"title": "Diffusion of Li through MoSi₂, by Si vacancies", "series": ["Guests in MoSi₂, on the Si site", "Li in silicides, on a non-metal's site"], "method": "Plane-wave PAW DFT in our DFT code, in a neutral periodic cell of the ideal crystal, of fixed size, at 0 K, with no zero-point energy or spin–orbit coupling. The learned potential PET-OMat-S 1.0 proposed starting structures, and gives none of the values. r²SCAN relaxed them with quicker settings: a 2×2×2 k-mesh, a smearing of 0.2 eV, coarser grids, larger cores for a host's late metals, and plane waves that fade out around 390 eV. r²SCAN's energies are single points at those structures, on a 5×5×5 mesh (interpolated from a coarser one) with that cutoff at 450 eV and a search for lower electronic and magnetic states, and are extrapolated from a smearing of 0.1 eV to none. PBEsol, RPBE and optB86b-vdW gave single points on the coarse mesh, with spin only where r²SCAN has moments and with those structures stretched to each one's own lattice, and take r²SCAN's correction for the mesh.", "search": "The potential found 27 forms and tried 69 paths between them. r²SCAN then made 12 relaxations, screened the saddles that could matter by single points, and made 3 climbing-image elastic bands, from bent starts. No saddle's vibrations were calculated. The search allows one vacancy, within 4.7 Å of the guest, and at most one host atom on a wrong site, so it leaves out clusters of vacancies. This is diffusion through the perfect lattice, while in a real film grain boundaries are often much faster.", "definitions": "The migration barrier is the highest saddle of the lowest path found on which the guest can travel without end, over the defect's lowest form. The pair has to travel as a whole, so the vacancy must also get round the guest, or leave it and come back. A binding energy is positive where the two attract. The activation energies are the highest saddle over the lone guest on its site, with and without the cost of making the vacancy, and hold at low temperature while few guests are paired. But where a vacancy costs less than the binding energy, most guests on these sites are paired in equilibrium, so the one with equilibrium vacancies counts from the pair, and equals the migration barrier. Clusters aren't allowed for. A guest that prefers another sort of site has to pay that difference too. A removed host atom goes to a reservoir at either of two limits. Each is where the host meets that pure element (body-centred cubic Mo; diamond-cubic Si) or, if that comes first, where the other element's vacancies cost nothing. Each method has its own limits, which are named as in r²SCAN. These are outer bounds, which ignore antisites, the host's other compounds and any that the guest would form. A relaxation volume is by how much the defect would swell the crystal at a fixed shape (which the bulk modulus also assumes), and directions are on the conventional cell's three axes.", "known_errors": "Against measurements, the main method's activation energies with equilibrium vacancies, taken at a pure element's chemical potential or midway between the two and not at these records' narrower limits, were 51% off on average (2.25 eV, and at worst 101% too high, for Mo in MoSi₂) for 10 cases in TiC, ZrC, NbC, NiAl, MoSi₂, TiSi₂, CoSi₂ and TiN, and 9 were too high. That misses our mark for the values. The other functionals erred alike. The cell's size and the search's limits explain a part. The rest, which wasn't tested, is probably that real samples are off stoichiometry, and diffuse by clusters of defects or along boundaries. So diffusion in a real film may be many decades faster. The barrier wasn't checked apart from the other terms. In tests, a final mesh 1.6 times as dense moved 9 barriers by 0.01 eV on average (0.4% of their size, and 0.03 eV at most), and 21 vacancies' formation energies by 0.03 eV on average (1.4% of their size, and 0.13 eV at most). Cells of twice the size moved 14 barriers by 0.09 eV on average (3.0% of their size, and 0.39 eV at most), and 12 vacancies' formation energies by 0.07 eV on average (2.3% of their size, and 0.29 eV at most). VASP in our DFT code's place moved 7 barriers by 0.01 eV on average (0.3% of their size, and 0.02 eV at most), and 4 vacancies' formation energies by 0.01 eV on average (0.3% of their size, and 0.02 eV at most). The search can miss a lower path or form. Of 53 routes that a test searched again, twice as hard and with other potentials, 4 ended with a saddle or a resting form over 0.1 eV lower, and 2 with one that much higher, by up to 23% of the barrier. Binding energies are less sure in proportion. The denser mesh moved 7 of them by 0.03 eV on average (9% of their size, and 0.06 eV at most), and the larger cells moved 10 by 0.04 eV (10%, and 0.14 eV at most).", "doubts": ["Some of these results are doubtful; see the notes after them."], "host": {"name": "MoSi₂", "structure": "tetragonal MoSi₂ type", "space_group": "I4/mmm (139)", "r²SCAN lattice constants, Å": [3.202, 3.202, 7.819], "r²SCAN bulk modulus, GPa": 219, "supercell": "192 sites, at least 15.01 Å from their images", "formation energy, eV per atom": {"r²SCAN": -0.47, "PBEsol": -0.6, "RPBE": -0.46, "optB86b-vdW": -0.46}, "r²SCAN mean Bader charges, e": {"Mo": 0.15, "Si": -0.08}, "r²SCAN chemical potentials, in eV from the pure elements'": {"Mo-rich": {"Si": -0.71}, "Si-rich": {"Mo": -1.41}}}, "values": {"migration barrier, eV": {"r²SCAN": 0.45, "PBEsol": 0.43, "RPBE": 0.4, "optB86b-vdW": 0.34}, "binding energy of the lowest pair, eV": {"PBEsol": -0.59, "RPBE": -0.56, "optB86b-vdW": -0.59}, "activation energy at a fixed concentration of vacancies, eV": {"r²SCAN": 1.11, "PBEsol": 1.02, "RPBE": 0.95, "optB86b-vdW": 0.93}, "r²SCAN binding energy of a pair 4.53 Å apart, eV": -0.76, "the path's highest hop that moves the guest": {"in which": "the guest moves 1.99 Å", "its top over the lowest pair, eV": {"r²SCAN": 0.05, "PBEsol": 0.09, "RPBE": 0.1, "optB86b-vdW": 0.09}}, "directions": "That barrier is for travel within the (0 0 1) plane or any equivalent. A vacancy that goes further than 4.7 Å from the guest wasn't tried, and might open more directions at that barrier.", "migration barrier in all three dimensions (an upper bound), eV": {"r²SCAN": 1.89, "PBEsol": 1.82, "RPBE": 1.77, "optB86b-vdW": 1.8}}, "rates": {"about": "Each is log₁₀ of a rate in s⁻¹, as ν exp(−E/kT) with that functional's energy. ν is 4 THz, the frequency in a sine-shaped well of the limiting hop's r²SCAN height, length and mass. That leaves out the entropy and the number of equivalent hops, which can add two or more decades, and an error of 0.1 eV is 0.75 decades at 400 °C.", "one pair's passages over the highest saddle": {"100 °C": {"r²SCAN": 6.5, "PBEsol": 6.8, "RPBE": 7.2, "optB86b-vdW": 8.0}, "400 °C": {"r²SCAN": 9.2, "PBEsol": 9.4, "RPBE": 9.6, "optB86b-vdW": 10.1}, "800 °C": {"r²SCAN": 10.5, "PBEsol": 10.6, "RPBE": 10.7, "optB86b-vdW": 11.0}}}, "the lowest form, in r²SCAN": {"form": "The guest is on a site of Si, 0.32 Å from its centre. Empty site: Si (2.3 Å from the guest).", "guest's nearest atoms' distances, Å": {"Si": [2.52, 2.52, 2.63, 2.74, 2.84, 2.84], "Mo": [2.56, 2.66, 2.74, 2.74, 2.98]}, "guest's Bader charge, e": 0.84, "guest's Bader volume, Å³": 3.0, "guest's moment, μB": 0.0, "relaxation volume, Å³": -0.4, "atoms around the guest (x y z from it, Å)": "Si -1.33 -1.74 1.23; Si 1.74 1.33 1.23; Mo -1.44 1.44 -1.55; Si 0.21 -0.21 -2.61; Mo 0.27 -0.27 2.63; Si 1.74 -1.74 1.20; Mo -1.42 -1.85 -1.44; Mo 1.85 1.42 -1.44; Si -2.84 -0.10 -0.08; Si 0.10 2.84 -0.08; Mo 1.85 -1.85 -1.43; Si 0.20 -3.35 -0.11; Si 3.35 -0.20 -0.11"}, "the highest saddle, in r²SCAN": {"on a hop in which": "an atom of Si moves 2.24 Å", "that atom's nearest atoms' distances, Å": {"Si": [2.38, 2.84], "Li": [2.38], "Mo": [2.4, 2.98, 3.04]}, "guest's nearest atoms' distances, Å": {"Si": [2.38, 2.49, 2.5, 2.53, 2.71, 3.04, 3.07], "Mo": [2.62, 2.62, 2.71, 2.72, 2.75]}, "guest's Bader charge, e": 0.82, "guest's Bader volume, Å³": 2.7, "guest's moment, μB": 0.0, "relaxation volume, Å³": 0.9}, "path": {"about": "Energies here are r²SCAN's with the quicker settings, over form A, which is the lowest with the final ones. These hops can be repeated without end, and each round advances the guest by 1.6 Å along [0 1 0] on average.", "forms": {"A": {"energy, eV": 0.0, "form": "The guest is on a site of Si, 0.32 Å from its centre. Empty site: Si (2.3 Å from the guest)."}, "B": {"energy, eV": 0.37, "form": "The guest is on a site of Si, 0.02 Å from its centre. Empty site: Si (3.2 Å from the guest)."}}, "hops": [{"from": "A", "to": "B", "in which": "an atom of Si moves 2.24 Å", "top, eV": 0.46}, {"from": "B", "to": "A", "in which": "an atom of Si moves 2.24 Å", "top, eV": 0.46}, {"from": "A", "to": "A", "in which": "the guest moves 1.99 Å", "top, eV": 0.09}]}, "notes_on_the_results": {"doubts": ["In r²SCAN the guest and a vacancy on the Si sites still repel by 0.76 eV when 4.53 Å apart. If that comes from the cell's size, that site's solution, binding and activation energies are off by up to as much."]}, "run_times": ["r²SCAN relaxation of the perfect supercell, in our DFT code (192 atoms): 129 s on 16 vCPUs (AMD EPYC).", "r²SCAN single points at the full cutoff, on the fine mesh with a search for lower electronic states, and on the coarse mesh, in our DFT code, 8 runs (191 to 192 atoms): 674 to 1,708 s each on 32 vCPUs (AMD EPYC).", "single points in PBEsol, RPBE, optB86b-vdW, in our DFT code, 4 runs (191 to 192 atoms): 216 to 2,332 s each on 8 vCPUs (AMD EPYC).", "relaxations of a reference crystal or molecule in each functional, in our DFT code, 8 runs (1 to 8 atoms): 5 to 59 s each on 8 vCPUs (AMD EPYC, Intel Xeon).", "a search for forms and paths with the learned potential PET-OMat-S 1.0, which only proposes structures (191 atoms): 1,742 s on 8 vCPUs (Intel Xeon).", "a stretch of the search for the lowest path, which is many r²SCAN relaxations and elastic bands, in our DFT code, 2 runs (191 atoms): 1,754 to 3,552 s each on 16 vCPUs (AMD EPYC).", "a search for single sites' forms with the learned potential PET-OMat-S 1.0, which only proposes structures, 2 runs (191 to 192 atoms): 93 to 585 s each on 4 vCPUs (AMD EPYC).", "r²SCAN relaxations of one site, in our DFT code, 2 runs (191 to 192 atoms): 144 to 255 s each on 8 vCPUs (AMD EPYC, Intel Xeon)."]}